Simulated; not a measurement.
{"formula": "CaLaPt4", "space_group": "F-43m", "property": "electric field gradients and quadrupole couplings", "method": {"name": "r²SCAN", "program": "dft", "known_error": "These runs use's own PAW data, which differ from the ground state's."}, "notes": ["The gradients are for atoms at rest. Vzz is the tensor's principal value of largest size.", "Spin–orbit coupling is left out, which can move the gradients at and beside Pt. In our tests it moved some heavy elements' by next to nothing, and Bi's in Bi₂Se₃ by over half.", "We haven't compared a gradient at Pt with measurement, so the known error doesn't cover it."], "values": {"sites": {"Ca": {"Vzz_1e21_V_per_m2": 0.0}, "La": {"Vzz_1e21_V_per_m2": 0.0}, "Pt": {"Vzz_1e21_V_per_m2": -24.2, "asymmetry": 0.0, "Vzz_axis": "along ⟨111⟩"}}}, "structure": {"cell": {"a": 7.742}, "sites": [["Ca", "4a", 0, 0, 0], ["La", "4c", 0.25, 0.25, 0.25], ["Pt", "16e", 0.6255, 0.6255, 0.6255]], "relaxed_in": "r²SCAN", "starting_structure": "a calculated one from the Alexandria database"}, "ground_state": {"method": "r²SCAN", "program": "dft", "energy_above_hull_meV_per_atom": 0, "magnetic_order": "none"}, "notes_on_the_results": {"notes": ["Among the atoms of Pt, Vzz lies along 4 different directions.", "By Löwdin's projections in the DFT code, Pt's d orbitals hold 8.99 electrons, and dxy + dx²−y² − (dxz + dyz)/2 − dz² is +0.13, with z along the axis of Vzz. These counts move charge from anions to cations, so they compare only between sites with like neighbours, and to about 0.03 electron. A positive imbalance makes Vzz more positive, but uneven p orbitals, which aren't counted, often outweigh it.", "The gradient at Pt is what is left of large parts that cancel."]}, "run_times": {"this_property": ["r²SCAN single point with electric field gradients (6 atoms, 15×15×15 k-mesh): 66 s on 4 vCPUs (Intel Xeon).", "r²SCAN single point with electric field gradients on a coarser k-mesh as a check (6 atoms, 12×12×12 k-mesh): 31 s on 4 vCPUs (Intel Xeon).", "r²SCAN single point (6 atoms, 9×9×9 k-mesh): 9 s on 4 vCPUs (AMD EPYC).", "Together these used 7.1 vCPU-minutes."]}}